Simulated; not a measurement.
{"formula": "Na4P2Se6", "space_group": "Cmce", "property": "band gap under pressure", "method": {"name": "r²SCAN+rVV10, from cells of slightly less and more volume with the shape and atoms relaxed, at 0 K", "program": "dft", "known_error": "In our tests of r²SCAN on nine mostly stiff crystals without moments, the gap's dE/d ln V was on average 1.0 eV from the measured one and its dE/dP 7 meV per GPa, though a soft crystal's error per GPa can be many times that."}, "notes": ["The remaining notes are on the crystal's structure and ground state.", "The gap in r²SCAN+rVV10 is typically 20 to 30% too narrow, by our tests."], "caution": "Some of these results are doubtful; see the notes after them.", "structure": {"cell": {"a": 11.705, "b": 13.168, "c": 7.952}, "sites": [["Na", "8e", 0.25, 0.0277, 0.25], ["Na", "8f", 0, 0.1849, 0.6541], ["P", "8f", 0, 0.0792, 0.0528], ["Se", "8f", 0, 0.0548, 0.3255], ["Se", "16g", 0.1549, 0.1551, 0.964]], "relaxed_in": "r²SCAN+rVV10", "starting_structure": "a calculated one from the Materials Project"}, "values": {"gap_slope_with_pressure_meV_per_GPa": null, "gap_slope_with_log_volume_eV": null, "least_direct_gap_slope_with_log_volume_eV": 1.01, "hydrostatic_bulk_modulus_GPa": 21.0}, "ground_state": {"method": "r²SCAN+rVV10", "program": "dft", "energy_above_hull_meV_per_atom": 0, "band_gap_eV": 2.32, "magnetic_order": "none"}, "notes_on_the_results": {"notes": ["With 2% less and more volume (steps of 0.02 in ln V), and the shape and atoms relaxed, the pressure changes by +0.45 and −0.39 GPa, which is a bulk modulus of 21.0 GPa. Each 1% of volume changes a by 0.36%, b by 0.32% and c by 0.32%.", "The r²SCAN+rVV10 gap changes by −3 meV when squeezed and by −7 meV when stretched. Those make no single slope, as the top of the valence bands moves to another k-point when squeezed. The squeezed side alone gives a dE/d ln V of 0.17 eV and the stretched side −0.35, and neither counts as a result.", "The least direct gap changes by −20 meV when squeezed and by +21 meV when stretched, so its dE/d ln V is 1.01 eV and its dE/dP is −48.0 meV per GPa.", "Its elastic constants didn't settle whether the structure is mechanically stable, and these results are for it with its symmetry kept."]}, "run_times": {"this_property": ["r²SCAN+rVV10 relaxation in a fixed cell, 6 runs (24 atoms, 105 k-points): from 27 s (3 steps) to 53 s (6 steps) on 16 vCPUs (AMD EPYC), summing to 4.1 min.", "r²SCAN+rVV10 single point with band energies, 3 runs (24 atoms, 3×3×3 k-mesh, bands at 14 k-points): 10 to 12 s each on 16 vCPUs (AMD EPYC), summing to 32 s.", "Together these used 74 vCPU-minutes."]}}